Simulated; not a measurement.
{"formula": "Ba2CrSnO6", "space_group": "I4/mmm", "property": "band gap and magnetic moments under pressure", "method": {"name": "r²SCAN+U (U = 1 eV on Cr), from cells of slightly less and more volume with the shape and atoms relaxed, at 0 K", "program": "dft", "known_error": "In our tests of r²SCAN on nine mostly stiff crystals without moments, the gap's dE/d ln V was on average 1.0 eV from the measured one and its dE/dP 7 meV per GPa, though a soft crystal's error per GPa can be many times that, and those tests say nothing of a magnet's slopes."}, "notes": ["The slopes leave out spin–orbit coupling, which can change them.", "The remaining notes are on the crystal's structure and ground state.", "r²SCAN+U can choose the wrong magnetic order, or give one to a crystal that really has none.", "With a U, an order of the d orbitals can distort a crystal far more than it really does."], "caution": "Some of these results are doubtful; see the notes after them.", "structure": {"cell": {"a": 5.667, "c": 8.144}, "sites": [["Ba", "4d", 0, 0.5, 0.25], ["Cr", "2a", 0, 0, 0], ["Sn", "2b", 0, 0, 0.5], ["O", "4e", 0, 0, 0.2486], ["O", "8h", 0.2392, 0.2392, 0]], "relaxed_in": "r²SCAN+U (U = 1 eV on Cr)", "starting_structure": "a calculated one from the Alexandria database"}, "values": {"gap_slope_with_pressure_meV_per_GPa": 1.8, "gap_slope_with_log_volume_eV": -0.29, "least_direct_gap_slope_with_log_volume_eV": -0.29, "log_moment_slope_with_log_volume": 0.51, "hydrostatic_bulk_modulus_GPa": 164}, "ground_state": {"method": "r²SCAN+U", "program": "dft", "energy_above_hull_meV_per_atom": 78, "band_gap_eV": 0.63, "band_gap_with_spin_orbit_eV": 0.62, "magnetic_order": "antiferromagnetic"}, "notes_on_the_results": {"notes": ["With 2% less and more volume (steps of 0.02 in ln V), and the shape and atoms relaxed, in the same magnetic order, the pressure changes by +3.44 and −3.12 GPa, which is a bulk modulus of 164 GPa. Each 1% of volume changes a by 0.32% and c by 0.37%.", "The r²SCAN+U gap changes by +5 meV when squeezed and by −6 meV when stretched, so dE/d ln V is −0.29 eV and dE/dP is 1.8 meV per GPa.", "The gap stays direct, so the least direct gap has nearly the same slope.", "The integral of the spin density's size, which is 0.24 μB per atom, changes by −1.00% when squeezed and by +1.06% when stretched, so d ln m/d ln V is 0.51.", "A slope of under 1 eV in the volume is within the method's error, so even its sign is unsure.", "The remaining notes are on the crystal's structure and ground state.", "The crystal's structure is within 0.1 Å of space group Fm-3m.", "The crystal's relaxation began in space group Fm-3m with 10 atoms in the primitive cell, and didn't keep that symmetry.", "In our tests on oxides of tetravalent or pentavalent Cr, so narrow a gap in r²SCAN with a U was typically a quarter of HSE06's. So it may be several times too narrow, though the only one that we could set against measurement was too wide."]}, "run_times": {"this_property": ["r²SCAN+U relaxation in a fixed cell, 9 runs (40 atoms, 84 k-points, spin-polarised): from 1.7 min (2 steps) to 3.2 min (5 steps) on 16 vCPUs (AMD EPYC), summing to 23 min.", "r²SCAN+U single point with band energies, 3 runs (40 atoms, 84 k-points, bands at 79 k-points, spin-polarised): 89 to 92 s each on 16 vCPUs (AMD EPYC), summing to 4.5 min.", "Together these used 7.3 vCPU-hours."]}}